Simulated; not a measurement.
{"formula": "Rb4HCl2F", "space_group": "P2/m", "property": "relaxed structure and formation energy", "method": {"name": "r²SCAN+rVV10", "program": "dft"}, "notes": ["A learned potential took the relaxation's first steps, and DFT finished it. No distortion of lower symmetry was looked for, except any that an order of spins or orbitals brings, so the crystal may be unstable against one.", "The hull is built from a list of measured and predicted phases of these elements, in the same method. Most of those were relaxed by a learned potential and then loosely by DFT, which in a few left the potential's cell as it was.", "A label such as Rb1 counts that element's sites, in the structure's order.", "The formation energy is relative to bcc Rb, H₂ molecules, Cl₂ molecules and F₂ molecules.", "Our list of phases has no other structure of this formula, so none was compared.", "The gap in r²SCAN+rVV10 is typically 20 to 30% too narrow, by our tests."], "values": {"formation_energy_eV_per_atom": -1.912, "energy_above_hull_meV_per_atom": 27, "cohesive_energy_eV_per_atom": 3.06, "band_gap_eV": 4.3, "gap_is_direct": false, "least_direct_gap_eV": 4.49, "density_g_per_cm3": 3.1, "volume_Å3_per_atom": 29.0, "magnetic_order": "none", "dimensions_of_bonding": 3, "is_polar": false, "nearest_neighbours_Å": {"Rb–F": 2.89, "Rb–H": 2.97, "Rb–Cl": 3.19}, "neighbours": {"Rb1": "2 F at 2.91 Å, 1 H at 2.97 Å and 3 Cl (1 at 3.19 and 2 at 3.25 Å) [RbF₂HCl₃ octahedron, uneven bonds, angles 84 to 96°]", "Rb2": "1 F at 2.89 Å, 2 H at 2.97 Å and 3 Cl (2 at 3.19 and 1 at 3.26 Å) [RbFH₂Cl₃ octahedron, uneven bonds, angles 84 to 95°]", "H": "6 Rb at 2.97 Å", "Cl1": "6 Rb (4 at 3.25 and 2 at 3.26 Å)", "Cl2": "6 Rb at 3.19 Å", "F": "6 Rb (2 at 2.89 and 4 at 2.91 Å)"}, "shortest_distances_of_other_pairs_Å": {"Rb–Rb": 3.9}, "lowest_mixture_of_other_formulas": [{"formula": "RbCl", "space_group": "Pm-3m", "share_of_atoms": 0.5, "formation_energy_eV_per_atom": -2.282, "structure_is_from": "the Materials Project"}, {"formula": "RbF", "space_group": "Fm-3m", "share_of_atoms": 0.25, "formation_energy_eV_per_atom": -2.916, "structure_is_from": "the Materials Project"}, {"formula": "RbH", "space_group": "Fm-3m", "share_of_atoms": 0.25, "formation_energy_eV_per_atom": -0.279, "structure_is_from": "the Materials Project"}], "energy_above_that_mixture_meV_per_atom": 27}, "structure": {"cell": {"a": 7.492, "b": 4.329, "c": 7.576, "beta": 109.23}, "sites": [["Rb", "2m", 0.2683, 0, 0.7856], ["Rb", "2n", 0.2468, 0.5, 0.2173], ["H", "1a", 0, 0, 0], ["Cl", "1f", 0, 0.5, 0.5], ["Cl", "1g", 0.5, 0, 0.5], ["F", "1e", 0.5, 0.5, 0]], "relaxed_in": "r²SCAN+rVV10", "before_relaxation": {"source": "a calculated one from the Alexandria database", "space_group": "P2/m", "cell": {"a": 7.686, "b": 4.433, "c": 7.766, "beta": 109.2}, "sites": [["Rb", "2m", 0.2655, 0, 0.7806], ["Rb", "2n", 0.2462, 0.5, 0.2219], ["H", "1a", 0, 0, 0], ["Cl", "1f", 0, 0.5, 0.5], ["Cl", "1g", 0.5, 0, 0.5], ["F", "1e", 0.5, 0.5, 0]]}}, "notes_on_the_results": {"notes": ["The RbCl in the mixture lies 5 meV per atom below its usual form, which is in space group Fm-3m (COD 9009736).", "No moments survive from a start with parallel spins.", "The band gap is indirect, from the zone-boundary point k = (0.5, 0.5, 0) to the zone-boundary point k = (0.5, 0, 0). The least direct gap lies at the zone-boundary point k = (0, 0, 0.5). Here k is in the reciprocal axes of the conventional cell."], "on_the_method": {"known_error": "On compounds with a large volume per atom in our tests, it missed measured formation enthalpies by 0.06 eV per atom and volumes by 1.7% on average. Its competing phases and elements may have used any of our builds. Put on one zero, their energies agreed within 0.13 meV per atom in nine of ten, but about one magnetic run in fifty ended in another state."}}, "run_times": {"relaxation_and_ground_state": ["The learned potential PET-MAD, first guess at the structure, which DFT may not use (8 atoms): 17 s on 4 vCPUs (AMD EPYC).", "r²SCAN+rVV10 single point (8 atoms, 48 k-points, spin-polarised): 10 s on 4 vCPUs (Intel Xeon).", "r²SCAN+rVV10 relaxation, 2 runs (8 atoms): 5 s (168 k-points, 2 steps) and 6 s (48 k-points, 6 steps) on 16 vCPUs (Intel Xeon).", "r²SCAN+rVV10 single point with band energies (8 atoms, 48 k-points, bands at 110 k-points): 5 s on 16 vCPUs (Intel Xeon).", "r²SCAN+rVV10 single point with band energies, 2 runs (8 atoms, 48 k-points): 7 s (bands at 10 k-points) and 9 s (bands at 47 k-points) on 4 vCPUs (Intel Xeon).", "Together these used 7.1 vCPU-minutes."]}}